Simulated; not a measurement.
{"material": "amorphous Al₀.₈Zr₀.₂O₁.₆ on Ge₇Sn", "family": "amorphous insulators on silicon, germanium and other cubic channels", "design": {"channel": "Ge7Sn", "host": "Al", "guest": "Zr", "share": 0.2, "nitrogen": 0}, "what": "one cell of amorphous Al₀.₈Zr₀.₂O₁.₆", "formula": "Al36Zr9O72", "method": "Quenched from the melt with the learned potential PET-MAD, which also gave the vibrations, and relaxed with its cell in r²SCAN (our DFT code). The gap with vibrations is from one snapshot, so its difference from the gap at rest is noisy. A gap is at Γ. It passes over one filled level for every 20 anions, and up to as many empty ones that are spread over fewer than ten atoms. Our DFT code is version 0.2.0, and VASP is version 6.6.1, in our patched build r10. PET-MAD gives forces in two ways, as the gradient of its energy and by a quicker direct prediction, which needn't agree with it. This cell was quenched with the gradient, and the glasses in the method's own check against measurements with the direct forces. The optical permittivity is from r²SCAN in VASP.", "check_against_measurements": {"summary": "This method failed its check, against internal photoemission from one group on 12 channels and photoemission from seven groups on silicon. Between channels, a change in the insulator's conduction edge over the channel's valence edge was 0.68 eV off (root mean square), where 0.5 was allowed and predicting no change gives 0.70. A change of insulator was 0.69 eV off for electrons, against 0.64, and 0.87 for holes, against 0.92. Without silica, both were about twice as far off as predicting no change. Against internal photoemission, the conduction edges of insulators other than silica lay 0.5 eV too low on silicon, on average, and 0.5 eV too high on germanium. Barriers for holes were 0.7 eV too high on average, and Al₂O₃'s and HfO₂'s on silicon 0.9 to 2.3 eV too high. Nine of the alloy channels weren't compared, SiGe among them. The channel's gap, which the barrier for electrons subtracts, is unchecked, as are the density, the permittivity and the bonds.", "properties": {}}, "caveats": ["By our own rule, a cell is partly crystallised if its cations' strongest Bragg peak is over half a perfect crystal's. Glassy ones have 0.15 to 0.4 of it, and some lie between.", "The hybrid's gaps of these glasses can miss those of real films by about 2 eV either way. Silica's is 9.9 eV against a measured 8.9 (Afanas'ev and Stesmans, 2000)."], "quench_ps": 13.8, "partly_crystallised": false, "density_g_cm3": 3.39, "optical_permittivity_zz": 2.941, "gap_ev": {"r2scan": 4.547, "hse06": 5.659, "dielectric_dependent_pbe0": 7.299, "dielectric_dependent_pbe0_with_vibrations": 6.749}, "cations": {"Al": {"anions_around": 4.5, "median_bond_angstrom": 1.805}, "Zr": {"anions_around": 6.667, "median_bond_angstrom": 2.139}}, "largest_force_left_ev_angstrom": 0.046, "structure_from_learned_potential": {"lattice_angstrom": [[11.31, 0.0, 0.0], [0.0, 11.31, 0.0], [0.0, 0.0, 11.31]], "sites_fractional": [["O", 0.7725, 0.0684, 0.3059], ["O", 0.2507, 0.5129, 0.52], ["O", 0.695, 0.3005, 0.5957], ["O", 0.017, 0.6518, 0.5706], ["Al", 0.3191, 0.7885, 0.4989], ["Al", 0.9658, 0.2843, 0.5288], ["Al", 0.777, 0.6882, 0.7326], ["Al", 0.0069, 0.7466, 0.7017], ["O", 0.0326, 0.7416, 0.2536], ["O", 0.7007, 0.6048, 0.0234], ["O", 0.1011, 0.5754, 0.3728], ["Al", 0.2596, 0.913, 0.9821], ["Zr", 0.2424, 0.9717, 0.7392], ["O", 0.2542, 0.0558, 0.9061], ["Al", 0.0784, 0.602, 0.1974], ["Al", 0.761, 0.7655, 0.3548], ["Al", 0.4753, 0.324, 0.0255], ["O", 0.758, 0.1115, 0.0225], ["O", 0.226, 0.1149, 0.4527], ["Al", 0.9489, 0.3235, 0.8595], ["O", 0.507, 0.4945, 0.5846], ["Al", 0.6742, 0.2053, 0.9303], ["O", 0.045, 0.4454, 0.1902], ["Al", 0.7084, 0.7426, 0.9589], ["O", 0.2401, 0.1062, 0.119], ["O", 0.6625, 0.7335, 0.8152], ["Al", 0.2098, 0.091, 0.2793], ["Zr", 0.3966, 0.0647, 0.4999], ["O", 0.1689, 0.8037, 0.4465], ["O", 0.6303, 0.3442, 0.999], ["O", 0.8686, 0.6704, 0.4056], ["O", 0.3817, 0.9118, 0.0759], ["O", 0.9282, 0.0087, 0.1302], ["Al", 0.8516, 0.5569, 0.509], ["O", 0.3992, 0.4594, 0.0379], ["O", 0.6096, 0.2919, 0.3428], ["O", 0.0186, 0.6428, 0.0498], ["O", 0.2884, 0.4009, 0.3138], ["O", 0.2365, 0.5832, 0.1948], ["Al", 0.6518, 0.4556, 0.5795], ["Al", 0.3442, 0.5961, 0.0825], ["Al", 0.1771, 0.1841, 0.9669], ["O", 0.9932, 0.1275, 0.4872], ["Zr", 0.7063, 0.1779, 0.4398], ["O", 0.297, 0.8352, 0.8499], ["O", 0.8615, 0.2654, 0.4035], ["O", 0.2049, 0.3209, 0.0482], ["O", 0.4492, 0.6873, 0.1562], ["Al", 0.2366, 0.2751, 0.4301], ["O", 0.9496, 0.8885, 0.4685], ["Al", 0.4527, 0.3365, 0.3174], ["Al", 0.3707, 0.5542, 0.6134], ["Zr", 0.7392, 0.9533, 0.1282], ["O", 0.1231, 0.8783, 0.0325], ["O", 0.3359, 0.7083, 0.6385], ["O", 0.6095, 0.1625, 0.7896], ["O", 0.563, 0.9487, 0.2235], ["O", 0.1368, 0.3173, 0.5455], ["Al", 0.5768, 0.9096, 0.3856], ["Al", 0.2579, 0.5559, 0.3597], ["O", 0.5113, 0.1441, 0.9853], ["Al", 0.4564, 0.1643, 0.8231], ["O", 0.6093, 0.7379, 0.3237], ["Al", 0.0263, 0.5988, 0.897], ["O", 0.5689, 0.0616, 0.4466], ["O", 0.4455, 0.2651, 0.1733], ["O", 0.7726, 0.4359, 0.1896], ["O", 0.7232, 0.4881, 0.4401], ["Al", 0.1788, 0.359, 0.196], ["O", 0.5257, 0.4859, 0.2889], ["O", 0.7124, 0.8727, 0.4606], ["O", 0.3933, 0.0926, 0.6978], ["Al", 0.9136, 0.382, 0.1436], ["Al", 0.823, 0.9218, 0.5606], ["O", 0.8531, 0.8089, 0.6637], ["O", 0.1966, 0.2691, 0.8218], ["Al", 0.7372, 0.1921, 0.7025], ["O", 0.0876, 0.0033, 0.3097], ["O", 0.3944, 0.257, 0.4443], ["O", 0.9077, 0.655, 0.8115], ["O", 0.4089, 0.3036, 0.8793], ["O", 0.9309, 0.2319, 0.1659], ["Al", 0.0934, 0.5183, 0.5233], ["Al", 0.501, 0.8306, 0.1292], ["Zr", 0.2652, 0.4258, 0.8949], ["Al", 0.2735, 0.6836, 0.798], ["Al", 0.9114, 0.1361, 0.0435], ["Al", 0.4949, 0.6391, 0.3025], ["O", 0.9736, 0.2841, 0.6969], ["O", 0.1182, 0.6774, 0.7937], ["O", 0.1453, 0.2394, 0.2942], ["Zr", 0.9795, 0.8243, 0.1051], ["Al", 0.1247, 0.2426, 0.6893], ["O", 0.2854, 0.9366, 0.5712], ["O", 0.4403, 0.8796, 0.4474], ["Al", 0.7304, 0.4606, 0.0331], ["O", 0.8139, 0.8324, 0.2283], ["O", 0.872, 0.3986, 0.9922], ["O", 0.3155, 0.5234, 0.7562], ["O", 0.0637, 0.4474, 0.8729], ["O", 0.7764, 0.0743, 0.6008], ["Al", 0.0255, 0.7381, 0.4165], ["Zr", 0.1034, 0.9789, 0.5111], ["O", 0.7578, 0.5634, 0.638], ["O", 0.2713, 0.619, 0.9501], ["O", 0.3709, 0.6599, 0.3938], ["Zr", 0.4186, 0.0837, 0.1404], ["O", 0.6182, 0.8465, 0.0354], ["O", 0.0158, 0.1908, 0.9436], ["Al", 0.6749, 0.4297, 0.3088], ["Zr", 0.9449, 0.1159, 0.3086], ["O", 0.9562, 0.4428, 0.5189], ["O", 0.3639, 0.0563, 0.3031], ["O", 0.8021, 0.249, 0.8353], ["O", 0.8316, 0.8381, 0.0004], ["O", 0.0903, 0.8801, 0.6796], ["O", 0.1347, 0.093, 0.6685]]}, "structure_after_r2scan": {"lattice_angstrom": [[11.461, 0.054, -0.062], [0.054, 11.206, -0.155], [-0.062, -0.155, 11.231]], "sites_fractional": [["O", 0.7713, 0.0673, 0.3023], ["O", 0.2512, 0.5125, 0.5183], ["O", 0.694, 0.3036, 0.5971], ["O", 0.0183, 0.6516, 0.5692], ["Al", 0.3201, 0.788, 0.4989], ["Al", 0.9629, 0.284, 0.53], ["Al", 0.7823, 0.6949, 0.7317], ["Al", 0.0097, 0.7478, 0.7019], ["O", 0.0294, 0.7407, 0.255], ["O", 0.7012, 0.6055, 0.0197], ["O", 0.1013, 0.573, 0.372], ["Al", 0.2537, 0.9126, 0.985], ["Zr", 0.2446, 0.9684, 0.7386], ["O", 0.2444, 0.0526, 0.907], ["Al", 0.0788, 0.6018, 0.1953], ["Al", 0.7619, 0.7635, 0.3524], ["Al", 0.4766, 0.3229, 0.0256], ["O", 0.7587, 0.1101, 0.0219], ["O", 0.2275, 0.1176, 0.4536], ["Al", 0.9474, 0.3236, 0.8612], ["O", 0.5089, 0.4985, 0.5837], ["Al", 0.6767, 0.2045, 0.9301], ["O", 0.045, 0.4447, 0.1878], ["Al", 0.7083, 0.7436, 0.9575], ["O", 0.2389, 0.1053, 0.1205], ["O", 0.6663, 0.7386, 0.8116], ["Al", 0.2094, 0.0904, 0.2806], ["Zr", 0.3967, 0.0652, 0.5008], ["O", 0.1696, 0.7999, 0.4459], ["O", 0.6298, 0.344, 0.0004], ["O", 0.8685, 0.668, 0.4042], ["O", 0.381, 0.9108, 0.0726], ["O", 0.9267, 0.0088, 0.1316], ["Al", 0.8514, 0.5557, 0.5071], ["O", 0.3989, 0.4596, 0.0396], ["O", 0.6075, 0.2906, 0.342], ["O", 0.0196, 0.6423, 0.0481], ["O", 0.2887, 0.4015, 0.3117], ["O", 0.235, 0.5857, 0.1955], ["Al", 0.6528, 0.46, 0.5801], ["Al", 0.3423, 0.5978, 0.0852], ["Al", 0.1732, 0.1852, 0.965], ["O", 0.9963, 0.1288, 0.4861], ["Zr", 0.7041, 0.1762, 0.4384], ["O", 0.2939, 0.8333, 0.8513], ["O", 0.8577, 0.2618, 0.4056], ["O", 0.2074, 0.321, 0.0481], ["O", 0.4476, 0.6896, 0.1591], ["Al", 0.2375, 0.2789, 0.4328], ["O", 0.9522, 0.8887, 0.4673], ["Al", 0.4513, 0.3379, 0.3193], ["Al", 0.3715, 0.5535, 0.6131], ["Zr", 0.7373, 0.9545, 0.13], ["O", 0.1209, 0.8755, 0.0363], ["O", 0.3358, 0.7088, 0.6395], ["O", 0.6119, 0.1631, 0.7877], ["O", 0.5628, 0.9474, 0.2262], ["O", 0.1368, 0.322, 0.5491], ["Al", 0.5775, 0.907, 0.3882], ["Al", 0.2567, 0.5575, 0.3598], ["O", 0.5097, 0.1428, 0.9835], ["Al", 0.4621, 0.1633, 0.8221], ["O", 0.6104, 0.736, 0.3271], ["Al", 0.0275, 0.5984, 0.8939], ["O", 0.5679, 0.0617, 0.4503], ["O", 0.4455, 0.2658, 0.1729], ["O", 0.7707, 0.4375, 0.1914], ["O", 0.7225, 0.487, 0.4401], ["Al", 0.1777, 0.3572, 0.1966], ["O", 0.5244, 0.4859, 0.2897], ["O", 0.7161, 0.875, 0.4592], ["O", 0.3941, 0.0892, 0.7], ["Al", 0.9118, 0.3835, 0.1465], ["Al", 0.8273, 0.9241, 0.5591], ["O", 0.8575, 0.814, 0.6639], ["O", 0.1969, 0.2676, 0.8229], ["Al", 0.7369, 0.1948, 0.7019], ["O", 0.0889, 0.0026, 0.3082], ["O", 0.3936, 0.2605, 0.4459], ["O", 0.9113, 0.6605, 0.8108], ["O", 0.4113, 0.3046, 0.8766], ["O", 0.9288, 0.2324, 0.1681], ["Al", 0.0944, 0.5147, 0.5223], ["Al", 0.5003, 0.8312, 0.1272], ["Zr", 0.2688, 0.4249, 0.8952], ["Al", 0.272, 0.6808, 0.7989], ["Al", 0.9107, 0.1343, 0.0429], ["Al", 0.4943, 0.6405, 0.3045], ["O", 0.9731, 0.2827, 0.697], ["O", 0.1192, 0.6736, 0.7917], ["O", 0.1449, 0.2412, 0.2962], ["Zr", 0.9777, 0.8237, 0.1065], ["Al", 0.1236, 0.2433, 0.6893], ["O", 0.2857, 0.9373, 0.5669], ["O", 0.4422, 0.8783, 0.449], ["Al", 0.7302, 0.4607, 0.0336], ["O", 0.8122, 0.8302, 0.2267], ["O", 0.8707, 0.3991, 0.9946], ["O", 0.3162, 0.5207, 0.7548], ["O", 0.0601, 0.4451, 0.8724], ["O", 0.7795, 0.0775, 0.5983], ["Al", 0.0257, 0.7347, 0.4181], ["Zr", 0.1062, 0.9786, 0.5091], ["O", 0.7613, 0.5664, 0.6377], ["O", 0.2702, 0.6185, 0.9515], ["O", 0.3712, 0.659, 0.3951], ["Zr", 0.4152, 0.0842, 0.1398], ["O", 0.6165, 0.8462, 0.0352], ["O", 0.0139, 0.1902, 0.9448], ["Al", 0.6716, 0.4279, 0.3078], ["Zr", 0.9439, 0.1143, 0.3082], ["O", 0.9566, 0.442, 0.5148], ["O", 0.3634, 0.0562, 0.3026], ["O", 0.8027, 0.2489, 0.8362], ["O", 0.8295, 0.839, 0.0005], ["O", 0.0944, 0.8789, 0.679], ["O", 0.1384, 0.0926, 0.667]]}, "run_times": ["r²SCAN and HSE06 on the channel's crystal in our DFT code (8 atoms): 55 s on 16 vCPUs (Intel Xeon).", "melt and quench of the insulator on the channel with PET-MAD, 10 runs (260 atoms): 1,237 to 2,279 s each on 16 vCPUs (AMD EPYC).", "r²SCAN relaxation of the stack in our DFT code, 10 runs (260 atoms): 225 to 798 s each on 16 vCPUs (AMD EPYC, Intel Xeon).", "melt, quench and vibrations of the glass with PET-MAD, on its energy's gradient, 6 runs (117 atoms): 4,792 to 5,523 s each on 4 vCPUs (AMD EPYC).", "r²SCAN relaxation of the glass in our DFT code, 6 runs (117 atoms): 91 to 323 s each on 16 vCPUs (AMD EPYC, Intel Xeon).", "levels of the glass in our DFT code, once with HSE06 and twice with dielectric-dependent PBE0, 6 runs (117 atoms): 148 to 467 s each on 16 vCPUs (AMD EPYC, Intel Xeon)."]}